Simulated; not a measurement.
{"formula": "Cu4GaP10", "space_group": "R3m", "property": "Bader charges", "method": {"name": "r²SCAN, with Bader's analysis of the density", "program": "our DFT code", "known_error": "In our tests on over 100 crystals, our DFT code's and VASP's mean charges of an element differed by 0.01 e in the median, and by about 0.3 e at most, in perchlorates, where our DFT code's match a calculation with all the electrons."}, "notes": ["Sites are numbered by element in the order of the structure's list, and are given only where an element's atoms differ by 0.05 e or more.", "A Bader charge is not an oxidation state: in a salt it's usually smaller, and in an alloy it also counts how the atoms share the space.", "Our own script averages the atoms' charges, and gives any maximum of the density on a bond between two like atoms of a non-metal or metalloid to those atoms.", "Electrons between the atoms, as in an electride, count as an atom's unless the density has a maximum there."], "values": {"mean_charges_e": {"Cu": 0.22, "Ga": 0.57, "P": -0.15}, "charges_of_unlike_sites_e": {"P1": -0.12, "P2": -0.21, "P3": -0.12, "P4": -0.12}, "mean_basin_volumes_Å3": {"Cu": 14.0, "Ga": 15.5, "P": 18.1}}, "structure": {"cell": {"a": 7.061, "c": 17.557}, "sites": [["Cu", "3a", 0, 0, 0], ["Cu", "9b", 0.1301, 0.8699, 0.4659], ["Ga", "3a", 0, 0, 0.5858], ["P", "3a", 0, 0, 0.1257], ["P", "9b", 0.1654, 0.8346, 0.3346], ["P", "9b", 0.1639, 0.8361, 0.8313], ["P", "9b", 0.1684, 0.8316, 0.9551]], "relaxed_in": "r²SCAN", "starting_structure": "a calculated one, made by putting other elements into a structure from the Materials Project or the Crystallography Open Database and relaxing it with the learned potential PET-OMat"}, "ground_state": {"method": "r²SCAN", "program": "our DFT code", "energy_above_hull_meV_per_atom": 64, "magnetic_order": "none"}, "run_times": {"this_property": ["Our DFT code, r²SCAN single point with Bader charges (15 atoms, 7×7×7 k-mesh): 61 s on 4 vCPUs (AMD EPYC)."]}}